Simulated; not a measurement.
{"formula": "NbSe2", "space_group": "R3m", "property": "plasma frequency and Fermi velocity", "method": {"name": "r²SCAN+rVV10", "program": "The DFT code and BoltzTraP2 26.3.1", "known_error": "In our tests on 28 metals, its plasma frequencies missed the measured ones by 13% in the median and were mostly too high, most of all in the magnets Fe and FeSn, at 1.7 and 2.6 times the measured."}, "notes": ["BoltzTraP2 interpolated the bands from 826 irreducible k-points. The sums over the Fermi surface are at 300 K, without spin–orbit coupling. The plasma frequency is Drude's, unscreened. All electrons are taken to have one mean free path λ, which isn't calculated. Correlations that make electrons heavier are left out.", "These are the figures of the magnetic order that is given, and can change much with that order.", "The remaining notes are on the crystal's structure and ground state.", "r²SCAN+rVV10 can give a metal moments that are too large, or that the real one lacks, and can choose the wrong order."], "caution": "The crystal's structure or ground state is in some doubt; see the notes after the results.", "structure": {"cell": {"a": 3.473, "c": 19.378}, "sites": [["Nb", "3a", 0, 0, 0], ["Se", "3a", 0, 0, 0.2474], ["Se", "3a", 0, 0, 0.4196]], "relaxed_in": "r²SCAN+rVV10", "starting_structure": "a measured one from the Crystallography Open Database"}, "values": {"plasma_frequency_eV": 1.42, "rms_fermi_velocity_1e5_m_per_s": 2.08, "resistivity_times_mean_free_path_1e-16_ohm_m2": 62.6, "lowest_plasma_frequency_eV": 1.01, "highest_plasma_frequency_eV": 1.59, "resistivity_times_mean_free_path_along_best_axis_1e-16_ohm_m2": 47.9, "resistivity_times_mean_free_path_along_worst_axis_1e-16_ohm_m2": 162, "spin_polarisation_of_current_percent": 28}, "measured": ["Measured on NbSe2 (P63/mmc): plasma energy 2.71 eV (in the basal plane, conductivity sum rule to 8).", "Measured on NbSe2 (P63/mmc): plasma energy 1.21 eV (along c, from the integrated optical conductivity, on a single crystal)."], "ground_state": {"method": "r²SCAN+rVV10", "program": "dft", "energy_above_hull_meV_per_atom": 0, "magnetic_order": "ferromagnetic", "kind_of_order_is_decided_in_this_method": false}, "notes_on_the_results": {"notes": ["The plasma frequency is 1.59 eV in the ab plane and 1.01 along c, with a root mean square of 1.42.", "The resistivity times λ is 47.9 × 10⁻¹⁶ Ω m² in the ab plane and 162 along c, with a harmonic mean of 62.6.", "The mean plasma frequency is 1.14 eV for the majority spin and 0.85 eV for the minority spin, which add in squares. In these sums the two spins have 0.05 and 0.35 states per eV and atom, with root-mean-square velocities of 4.70 and 1.34 × 10⁵ m/s. With one relaxation time, the current's spin polarisation is 28%, in favour of the majority spin.", "The remaining notes are on the crystal's structure and ground state.", "The magnetic order is undecided, since the lowest states are too close to rank with confidence.", "The gap depends on the order: in r²SCAN+rVV10 and on the same k-points, another state, with opposed spins and no net moment, has a gap of 0.26 eV."]}, "run_times": {"this_property": ["r²SCAN+rVV10 single point with band energies, 5 runs (3 atoms, 3,200 k-points, spin-polarised): from 24 s (bands at 132 k-points) to 43 s (bands at 320 k-points) on 16 vCPUs (AMD EPYC), summing to 2.7 min.", "BoltzTraP2, band interpolation and Boltzmann transport, 3 runs (3 atoms, 4 bands): from 4 s (132 irreducible k-points) to 6 s (826 irreducible k-points) on 4 vCPUs (AMD EPYC), summing to 14 s.", "Together these used 44 vCPU-minutes."]}}